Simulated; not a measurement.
{"subject": "A step of wet etching: the Si–O bond of SiF₃–OSO₂OH, attacked in water by OH⁻, with 3 further water molecules", "context": "The cluster is a free molecule that stands for one site of SiO₂ in sulfuric acid, with no lattice to hold it. The etchant is met in TMAH, KOH and ammonia baths. Clusters and etchants are crossed systematically, so this needn't be a workable etch, and one step's rate isn't a film's etch rate.", "cluster_smiles": "O=S(=O)(O)[O:2][Si:1](F)(F)F", "etchant_smiles": "[OH-:3]", "numbered_atoms": "1 is the centre, 2 leaves it, and 3 or an atom like it attacks. Protons on N, O, S and halogens are free to move, so the names are of the starting forms.", "total_charge": -1, "method": {"search": "A learned potential (OrbMol-v2), with a correction for the solvent that we fitted to DFT, searched at random for the complexes, intermediates and saddles, with protons passing directly or by way of the other molecules. It kept only paths on which the named etchant breaks the named bond, though a water may bind the centre too, and which leave the cluster's other bonds whole. So an attack by another of the molecules, on another bond or on a capping group may be faster. Most of that search ran on a quicker network that we taught to copy the potential, which then refined the lowest. All structures are closed shells, so no path by way of radicals, or of the solid's own electrons and holes, was searched.", "structures_and_vibrations": "B3LYP-D4 in PySCF, in a C-PCM continuum of water with SMD's radii (but at least 2 Å for metals), then converged the lowest candidates, followed each saddle downhill to both its ends by relaxations in short steps, and gave the vibrations, by differences of its forces. Its basis is def2-SVP on H to F, and def2-TZVP on heavier atoms without the main groups' f functions, with diffuse functions on N, chalcogens and halogens. Every structure, vibration and energy here is from DFT or beyond. ", "energies": "Final energies are single points by PySCF, in the def2-TZVPD basis with density fitting, in SMD's continuum of water at 25 °C, with SMD18's radii for Br and I and at least 2 Å for each metal. Elements past Kr have def2's scalar-relativistic core potentials, and there is no other relativity, no spin–orbit coupling and no counterpoise correction. The second continuum is C-PCM, with 1.2 times the van der Waals radii (1.32 Å for H, and at least 2.4 Å for metals) and no surface tensions. The values in a vacuum are on the same structures. There most ions with two or more negative charges don't bind their last electrons, which only the basis holds in. CCSD(T) is a composite estimate of its basis limit in a vacuum, with ωB97M-V's solvation energy added: Hartree–Fock in quadruple zeta, MP2's correlation extrapolated from triple and quadruple zeta (both by PySCF), and Psi4's DLPNO-CCSD(T) less its local MP2 in triple zeta, with its normal cut-offs, but for a tight one on pairs and looser ones on triples. The bases are jun-cc-pV(n+d)Z for H, B to F and Al to Cl, cc-pwCVnZ for the d block, and aug-cc-pwCVnZ less its highest diffuse shell for the heavier p block, with core potentials from Cu on. The d block's outer cores and the heavier p block's d shells are correlated, and other cores are frozen. On 14 small reactions of ours, the local approximation was 0.014 eV (0.6% of their mean size) from canonical CCSD(T) on average, and at most 0.04 eV (3%), and bound every complex a little too weakly.", "charges_and_bond_orders": "Charges, Wiberg's bond orders (both in intrinsic atomic orbitals) and frontier levels are ωB97M-V's in SMD. Atoms are numbered by their lines in that point's own structure, and angles are in degrees.", "free_energies": "A free energy adds to each method's energy the zero-point and thermal terms of a rigid rotor and harmonic oscillator, with Grimme's free-rotor entropy for soft modes, at 1 mol/L. Each state is the lowest arrangement that was found for it, with no symmetry number or entropy of conformers, so values are for one bond. Changes of conformer and of hydrogen bonds, the moves of protons away from an intermediate's centre or within the reactants' and products' complexes, and a metal's uptake of water are all taken to be fast.", "barriers_and_rates": "The barrier is the largest rise in free energy along the path, from the separate reactants, their complex, or any intermediate that is reached before that rise's top. B3LYP-D4, with estimated thermal terms, judges which minima off the path are so reached. But where such a minimum seemed deep enough to raise the barrier, and its way in lay within about 30 kJ/mol of that top, ωB97M-V at 25 °C settles it for all methods. Every method's barrier is along the path that is lowest by ωB97M-V, which needn't be its own lowest. Rates are Eyring's, with no tunnelling or recrossing. The continuum is that of pure water at 25 °C at every temperature, which is a rough stand-in for a hot or concentrated bath, and its own entropy is counted in the energy. Bringing molecules together costs a gas's entropy here, so a barrier from the separate reactants probably grows too fast with temperature, by roughly 15 kJ/mol in 100 K, and these rates give no reliable activation energy."}, "known_errors": "These calculations missed their check against measurements, in every method. On 31 measured rates of molecules in water, ωB97M-V's barriers are 13 kJ/mol (17%) off on average, which is over a hundredfold in rate. It orders 49 of 53 clearly different pairs of molecules' rates rightly, but its differences are about as far off as the measured ones are large. Against 19 etch rates of Si, Ge and their compounds, each taken as one site's barrier, it's 27 kJ/mol (30%) off, and orders only 16 of 21 clear pairs rightly, so it doesn't predict selectivities. Its 22 activation energies are 30 kJ/mol (51%) too low on average. No molecule tested an oxidation, fluoride's attack on Si, or any bond of Si or Ge but Si–O, and nothing tested HfO₂, ZrO₂, a low-k film or any III–V compound but AlN. For Si–O bonds, ωB97M-V's barriers are 13 kJ/mol (19%) too high on average for four methylsiloxanes with H₃O⁺ and OH⁻, but 30 (30%) too low against six etch rates of silica. Water's own path also runs in such a bath, so a barrier above water's doesn't mean that this etchant slows the step. In our own tests, three new searches in place of the one, with an earlier and less thorough way of following them up, moved 102 barriers by 4 kJ/mol (6%) on average, 13 of them by over 10, and by at most 26. Converging and vibrating the structures again in a triple-zeta basis on every atom moved 21 smaller cases' barriers by 1.2 kJ/mol (1.4%) on average, and by at most 4. The forces leave out the grid's response. Adding it, on a finer grid, moved 34 structures' free energies by 0.3 kJ/mol on average (0.4% of a typical barrier), and by at most 3.", "separate_reactants": {"about": "The zero of every level is the cluster alone at 1 mol/L, and the etchant together with its waters at 1 mol/L, each in the continuum.", "cluster": {"centre": "Si6", "centre's_charge": 2.18, "centre's_neighbours": [{"atoms": "Si6–O5", "group": "O(S), which leaves", "length_ang": 1.633, "bond_order": 0.69, "charge": -0.94, "hydrogen_bonds_accepted": 0}, {"atoms": "Si6–F7", "group": "F", "length_ang": 1.571, "bond_order": 0.69, "charge": -0.55, "hydrogen_bonds_accepted": 0, "angle_from_the_leaving_atom": 111}, {"atoms": "Si6–F8", "group": "F", "length_ang": 1.572, "bond_order": 0.69, "charge": -0.55, "hydrogen_bonds_accepted": 0, "angle_from_the_leaving_atom": 111}, {"atoms": "Si6–F9", "group": "F", "length_ang": 1.569, "bond_order": 0.69, "charge": -0.55, "hydrogen_bonds_accepted": 0, "angle_from_the_leaving_atom": 107}], "highest_filled_eV": -12.368, "lowest_empty_eV": 0.474}, "etchant_with_its_waters": {"molecules": "OH⁻ + 3 H₂O", "highest_filled_eV": -9.85}}, "mechanism": "associative: the centre takes a new group, and the bond breaks afterwards", "lowest_path_found": [{"point": "the reactants' complex", "molecules": "SiSO₄F₃⁻ + 4 H₂O", "free_energy_at_25_C_kJ_per_mol": {"ωB97M-V": -138.3, "PBE0-D3(BJ)": -132.1, "r²SCAN-D4": -135.2, "LC-ωPBE-D3(BJ)": -129.6, "ωB97M-V in C-PCM": -141.7}, "energy_without_thermal_terms_by_ωB97M-V_kJ_per_mol": -214.2, "centre": "Si6", "centre's_charge": 2.12, "centre's_neighbours": [{"atoms": "Si6–O5", "group": "O(S), which leaves", "length_ang": 1.608, "bond_order": 0.75, "charge": -0.97, "hydrogen_bonds_accepted": 0}, {"atoms": "Si6–F7", "group": "F", "length_ang": 1.578, "bond_order": 0.67, "charge": -0.56, "hydrogen_bonds_accepted": 0, "angle_from_the_leaving_atom": 111}, {"atoms": "Si6–F8", "group": "F", "length_ang": 1.593, "bond_order": 0.65, "charge": -0.57, "hydrogen_bonds_accepted": 0, "angle_from_the_leaving_atom": 109}, {"atoms": "Si6–F9", "group": "F", "length_ang": 1.579, "bond_order": 0.67, "charge": -0.56, "hydrogen_bonds_accepted": 0, "angle_from_the_leaving_atom": 117}]}, {"point": "held point 1", "what": "No lower saddle was found for this part, in which Si6–O10 forms. In its place this is the structure relaxed with Si6–O10 held apart, from which DFT falls to the bonded side when it's let go.", "force_left_on_that_bond_eV_per_ang": 0.03, "free_energy_at_25_C_kJ_per_mol": {"ωB97M-V": -138.4, "PBE0-D3(BJ)": -135.2, "r²SCAN-D4": -136.7, "LC-ωPBE-D3(BJ)": -132.2, "ωB97M-V in C-PCM": -140.0}, "energy_without_thermal_terms_by_ωB97M-V_kJ_per_mol": -214.4, "note": "By ωB97M-V, with the thermal terms, it lies under a neighbouring minimum, and so is no barrier from that side.", "centre": "Si6", "centre's_charge": 2.13, "centre's_neighbours": [{"atoms": "Si6–O5", "group": "O(S), which leaves", "length_ang": 1.605, "bond_order": 0.77, "charge": -0.97, "hydrogen_bonds_accepted": 0}, {"atoms": "Si6–F7", "group": "F", "length_ang": 1.58, "bond_order": 0.67, "charge": -0.56, "hydrogen_bonds_accepted": 0, "angle_from_the_leaving_atom": 113}, {"atoms": "Si6–F8", "group": "F", "length_ang": 1.583, "bond_order": 0.67, "charge": -0.56, "hydrogen_bonds_accepted": 0, "angle_from_the_leaving_atom": 112}, {"atoms": "Si6–F9", "group": "F", "length_ang": 1.578, "bond_order": 0.67, "charge": -0.56, "hydrogen_bonds_accepted": 0, "angle_from_the_leaving_atom": 109}, {"atoms": "Si6–O10", "group": "OH₂", "length_ang": 3.369, "bond_order": 0, "charge": -0.78, "hydrogen_bonds_accepted": 1, "angle_from_the_leaving_atom": 75}]}, {"point": "intermediate 1", "what": "an adduct", "molecules": "SiH₂SO₅F₃⁻ + 3 H₂O", "free_energy_at_25_C_kJ_per_mol": {"ωB97M-V": -166.7, "PBE0-D3(BJ)": -164.9, "r²SCAN-D4": -167.6, "LC-ωPBE-D3(BJ)": -167.0, "ωB97M-V in C-PCM": -164.6}, "energy_without_thermal_terms_by_ωB97M-V_kJ_per_mol": -243.4, "centre": "Si6", "centre's_charge": 2.04, "centre's_neighbours": [{"atoms": "Si6–O5", "group": "O(S), which leaves", "length_ang": 1.675, "bond_order": 0.64, "charge": -0.96, "hydrogen_bonds_accepted": 0}, {"atoms": "Si6–F7", "group": "F", "length_ang": 1.625, "bond_order": 0.61, "charge": -0.59, "hydrogen_bonds_accepted": 0, "angle_from_the_leaving_atom": 117}, {"atoms": "Si6–F8", "group": "F", "length_ang": 1.622, "bond_order": 0.61, "charge": -0.59, "hydrogen_bonds_accepted": 0, "angle_from_the_leaving_atom": 119}, {"atoms": "Si6–F9", "group": "F", "length_ang": 1.658, "bond_order": 0.57, "charge": -0.62, "hydrogen_bonds_accepted": 0, "angle_from_the_leaving_atom": 96}, {"atoms": "Si6–O13", "group": "OH₂", "length_ang": 1.827, "bond_order": 0.46, "charge": -0.74, "hydrogen_bonds_accepted": 0, "angle_from_the_leaving_atom": 89}]}, {"point": "saddle 1", "what": "Between the two ends of its descents, H18 moves from O10 to O13.", "unstable_mode_per_cm": "440i", "that_mode_mostly_changes": ["O10–H18", "O13–H18"], "free_energy_at_25_C_kJ_per_mol": {"ωB97M-V": -153.1, "PBE0-D3(BJ)": -153.9, "r²SCAN-D4": -155.7, "LC-ωPBE-D3(BJ)": -154.8, "ωB97M-V in C-PCM": -151.8}, "energy_without_thermal_terms_by_ωB97M-V_kJ_per_mol": -232.9, "centre": "Si6", "centre's_charge": 2.03, "centre's_neighbours": [{"atoms": "Si6–O5", "group": "O(S), which leaves", "length_ang": 1.684, "bond_order": 0.63, "charge": -0.96, "hydrogen_bonds_accepted": 0}, {"atoms": "Si6–F7", "group": "F", "length_ang": 1.675, "bond_order": 0.55, "charge": -0.63, "hydrogen_bonds_accepted": 0, "angle_from_the_leaving_atom": 91}, {"atoms": "Si6–F8", "group": "F", "length_ang": 1.642, "bond_order": 0.59, "charge": -0.61, "hydrogen_bonds_accepted": 0, "angle_from_the_leaving_atom": 113}, {"atoms": "Si6–F9", "group": "F", "length_ang": 1.639, "bond_order": 0.59, "charge": -0.61, "hydrogen_bonds_accepted": 0, "angle_from_the_leaving_atom": 115}, {"atoms": "Si6–O10", "group": "OH", "length_ang": 1.753, "bond_order": 0.55, "charge": -0.81, "hydrogen_bonds_accepted": 1, "angle_from_the_leaving_atom": 99}], "other_changing_bonds": [{"atoms": "O10–H18", "length_ang": 1.244, "bond_order": 0.38}, {"atoms": "O13–H18", "length_ang": 1.173, "bond_order": 0.45}]}, {"point": "intermediate 2", "what": "an adduct", "molecules": "SiHSO₅F₃²⁻ + H₃O⁺ + 2 H₂O", "free_energy_at_25_C_kJ_per_mol": {"ωB97M-V": -178.1, "PBE0-D3(BJ)": -176.2, "r²SCAN-D4": -177.4, "LC-ωPBE-D3(BJ)": -179.1, "ωB97M-V in C-PCM": -172.8}, "energy_without_thermal_terms_by_ωB97M-V_kJ_per_mol": -265.3, "centre": "Si6", "centre's_charge": 2.02, "centre's_neighbours": [{"atoms": "Si6–O5", "group": "O(S), which leaves", "length_ang": 1.775, "bond_order": 0.52, "charge": -0.96, "hydrogen_bonds_accepted": 0}, {"atoms": "Si6–F7", "group": "F", "length_ang": 1.63, "bond_order": 0.6, "charge": -0.6, "hydrogen_bonds_accepted": 0, "angle_from_the_leaving_atom": 91}, {"atoms": "Si6–F8", "group": "F", "length_ang": 1.63, "bond_order": 0.6, "charge": -0.6, "hydrogen_bonds_accepted": 0, "angle_from_the_leaving_atom": 92}, {"atoms": "Si6–F9", "group": "F", "length_ang": 1.689, "bond_order": 0.53, "charge": -0.64, "hydrogen_bonds_accepted": 0, "angle_from_the_leaving_atom": 177}, {"atoms": "Si6–O13", "group": "OH", "length_ang": 1.673, "bond_order": 0.68, "charge": -0.86, "hydrogen_bonds_accepted": 1, "angle_from_the_leaving_atom": 86}]}, {"point": "saddle 2", "what": "Between the two ends of its descents, Si6–O5 breaks.", "unstable_mode_per_cm": "52i", "that_mode_mostly_changes": ["O5–Si6"], "free_energy_at_25_C_kJ_per_mol": {"ωB97M-V": -156.9, "PBE0-D3(BJ)": -156.3, "r²SCAN-D4": -158.5, "LC-ωPBE-D3(BJ)": -154.1, "ωB97M-V in C-PCM": -151.6}, "energy_without_thermal_terms_by_ωB97M-V_kJ_per_mol": -241.7, "centre": "Si6", "centre's_charge": 2.06, "centre's_neighbours": [{"atoms": "Si6–O5", "group": "O(S), which leaves", "length_ang": 2.285, "bond_order": 0.23, "charge": -0.96, "hydrogen_bonds_accepted": 1}, {"atoms": "Si6–F7", "group": "F", "length_ang": 1.627, "bond_order": 0.59, "charge": -0.61, "hydrogen_bonds_accepted": 0, "angle_from_the_leaving_atom": 174}, {"atoms": "Si6–F8", "group": "F", "length_ang": 1.602, "bond_order": 0.63, "charge": -0.58, "hydrogen_bonds_accepted": 0, "angle_from_the_leaving_atom": 81}, {"atoms": "Si6–F9", "group": "F", "length_ang": 1.602, "bond_order": 0.63, "charge": -0.58, "hydrogen_bonds_accepted": 0, "angle_from_the_leaving_atom": 78}, {"atoms": "Si6–O12", "group": "OH", "length_ang": 1.607, "bond_order": 0.82, "charge": -0.93, "hydrogen_bonds_accepted": 0, "angle_from_the_leaving_atom": 86}]}, {"point": "the products' complex", "molecules": "SiH₂O₂F₃⁻ + HSO₄⁻ + H₃O⁺ + H₂O", "free_energy_at_25_C_kJ_per_mol": {"ωB97M-V": -179.4, "PBE0-D3(BJ)": -179.5, "r²SCAN-D4": -181.0, "LC-ωPBE-D3(BJ)": -181.3, "ωB97M-V in C-PCM": -172.9}, "energy_without_thermal_terms_by_ωB97M-V_kJ_per_mol": -269.0, "centre": "Si6", "centre's_charge": 2.02, "centre's_neighbours": [{"atoms": "Si6–O5", "group": "OH(S), which leaves", "length_ang": 3.94, "bond_order": 0, "charge": -0.85, "hydrogen_bonds_accepted": 0}, {"atoms": "Si6–F7", "group": "F", "length_ang": 1.638, "bond_order": 0.6, "charge": -0.6, "hydrogen_bonds_accepted": 0}, {"atoms": "Si6–F8", "group": "F", "length_ang": 1.705, "bond_order": 0.51, "charge": -0.65, "hydrogen_bonds_accepted": 0}, {"atoms": "Si6–F9", "group": "F", "length_ang": 1.679, "bond_order": 0.51, "charge": -0.65, "hydrogen_bonds_accepted": 0}, {"atoms": "Si6–O12", "group": "OH", "length_ang": 1.68, "bond_order": 0.67, "charge": -0.86, "hydrogen_bonds_accepted": 1}, {"atoms": "Si6–O13", "group": "OH", "length_ang": 1.687, "bond_order": 0.65, "charge": -0.86, "hydrogen_bonds_accepted": 1}]}], "barrier": {"at_25_C_kJ_per_mol": {"ωB97M-V": 21.2, "PBE0-D3(BJ)": 19.9, "r²SCAN-D4": 18.9, "LC-ωPBE-D3(BJ)": 25.0, "ωB97M-V in C-PCM": 21.3}, "range_over_the_methods_kJ_per_mol": 6.1, "that_range_as_percent_of_ωB97M-V's_barrier": 29, "by_ωB97M-V_it_runs": "from intermediate 2 to saddle 2", "its_parts_by_ωB97M-V_kJ_per_mol": {"energy_in_a_vacuum": -10.4, "the_continuum": 34.0, "zero_point_energy": -2.2, "thermal_enthalpy": -0.7, "minus_T_times_entropy": 0.5}, "the_same_rise_by_the_structures'_B3LYP-D4_kJ_per_mol": 21.1}, "rates": [{"celsius": 25, "barrier_by_ωB97M-V_kJ_per_mol": 21.2, "log10_of_the_rate_per_second_with_1_mol_per_L_of_etchant": {"ωB97M-V": 9.1, "PBE0-D3(BJ)": 9.3, "r²SCAN-D4": 9.5, "LC-ωPBE-D3(BJ)": 8.4, "ωB97M-V in C-PCM": 9.1}}, {"celsius": 80, "barrier_by_ωB97M-V_kJ_per_mol": 21.3, "log10_of_the_rate_per_second_with_1_mol_per_L_of_etchant": {"ωB97M-V": 9.7, "PBE0-D3(BJ)": 9.9, "r²SCAN-D4": 10.0, "LC-ωPBE-D3(BJ)": 9.2, "ωB97M-V in C-PCM": 9.7}}], "ways_into_side_wells": [{"from": "intermediate 1", "to": "an adduct", "point": "saddle 3", "what": "Between the two ends of its descents, Si6–O12 forms.", "unstable_mode_per_cm": "100i", "that_mode_mostly_changes": ["Si6–O12"], "free_energy_at_25_C_kJ_per_mol": {"ωB97M-V": -146.2, "PBE0-D3(BJ)": -139.1, "r²SCAN-D4": -144.0, "LC-ωPBE-D3(BJ)": -144.2, "ωB97M-V in C-PCM": -145.0}, "energy_without_thermal_terms_by_ωB97M-V_kJ_per_mol": -230.7, "centre": "Si6", "centre's_charge": 2.02, "centre's_neighbours": [{"atoms": "Si6–O5", "group": "O(S), which leaves", "length_ang": 1.738, "bond_order": 0.57, "charge": -0.96, "hydrogen_bonds_accepted": 0}, {"atoms": "Si6–F7", "group": "F", "length_ang": 1.639, "bond_order": 0.59, "charge": -0.6, "hydrogen_bonds_accepted": 0, "angle_from_the_leaving_atom": 91}, {"atoms": "Si6–F8", "group": "F", "length_ang": 1.656, "bond_order": 0.56, "charge": -0.62, "hydrogen_bonds_accepted": 0, "angle_from_the_leaving_atom": 167}, {"atoms": "Si6–F9", "group": "F", "length_ang": 1.618, "bond_order": 0.6, "charge": -0.6, "hydrogen_bonds_accepted": 0, "angle_from_the_leaving_atom": 95}, {"atoms": "Si6–O12", "group": "OH₂", "length_ang": 2.938, "bond_order": 0.06, "charge": -0.78, "hydrogen_bonds_accepted": 1, "angle_from_the_leaving_atom": 91}, {"atoms": "Si6–O13", "group": "OH₂", "length_ang": 1.758, "bond_order": 0.54, "charge": -0.72, "hydrogen_bonds_accepted": 0, "angle_from_the_leaving_atom": 86}]}, {"from": "intermediate 2", "to": "an adduct", "point": "saddle 4", "what": "Between the two ends of its descents, Si6–O12 forms and H20 moves from O11 to O13.", "unstable_mode_per_cm": "81i", "that_mode_mostly_changes": ["Si6–O12"], "free_energy_at_25_C_kJ_per_mol": {"ωB97M-V": -150.5, "PBE0-D3(BJ)": -143.8, "r²SCAN-D4": -149.2, "LC-ωPBE-D3(BJ)": -149.9, "ωB97M-V in C-PCM": -139.6}, "energy_without_thermal_terms_by_ωB97M-V_kJ_per_mol": -231.0, "centre": "Si6", "centre's_charge": 2.0, "centre's_neighbours": [{"atoms": "Si6–O5", "group": "O(S), which leaves", "length_ang": 1.757, "bond_order": 0.54, "charge": -0.96, "hydrogen_bonds_accepted": 0}, {"atoms": "Si6–F7", "group": "F", "length_ang": 1.63, "bond_order": 0.59, "charge": -0.61, "hydrogen_bonds_accepted": 0, "angle_from_the_leaving_atom": 97}, {"atoms": "Si6–F8", "group": "F", "length_ang": 1.646, "bond_order": 0.58, "charge": -0.61, "hydrogen_bonds_accepted": 0, "angle_from_the_leaving_atom": 91}, {"atoms": "Si6–F9", "group": "F", "length_ang": 1.681, "bond_order": 0.54, "charge": -0.63, "hydrogen_bonds_accepted": 0, "angle_from_the_leaving_atom": 167}, {"atoms": "Si6–O12", "group": "OH₂", "length_ang": 2.9, "bond_order": 0.07, "charge": -0.81, "hydrogen_bonds_accepted": 0, "angle_from_the_leaving_atom": 78}, {"atoms": "Si6–O13", "group": "OH", "length_ang": 1.701, "bond_order": 0.63, "charge": -0.84, "hydrogen_bonds_accepted": 1, "angle_from_the_leaving_atom": 85}], "other_changing_bonds": [{"atoms": "O11–H20", "length_ang": 1.047, "bond_order": 0.61}, {"atoms": "O13–H20", "length_ang": 1.462, "bond_order": 0.21}], "other_imaginary_modes_counted_as_real_per_cm": ["21i"]}], "net_reaction": {"about": "That bond's reaction with the neutral reagent, between separate molecules in the continuum with no explicit water, each at 1 mol/L but for water, which is pure. Against eight measured equilibria, ωB97M-V's net reactions are 28 kJ/mol (109%) too favourable for the four in which HF replaces a borate's OH, and 6 (47%) off on average for the rest.", "smiles": "O + O=S(=O)(O)O[Si](F)(F)F >> O=S(=O)(O)O + O[Si](F)(F)F", "free_energy_at_25_C_kJ_per_mol": {"ωB97M-V": -49.6, "PBE0-D3(BJ)": -49.8, "r²SCAN-D4": -49.1, "LC-ωPBE-D3(BJ)": -49.2, "CCSD(T)": -48.2, "ωB97M-V in C-PCM": -48.1}, "energy_without_thermal_terms_by_ωB97M-V_kJ_per_mol": -33.6}, "other_saddles_or_held_points": {"about": "These are the structures' own B3LYP-D4 energies, with no thermal terms, above the reactants' complex. None is on the paths above.", "list": [{"between": ["the products' complex", "an adduct"], "is_a_saddle": true, "energy_kJ_per_mol": -27.3, "changing_bonds_ang": ["O–Si 2.31"]}, {"between": ["the products' complex", "an adduct"], "is_a_saddle": true, "energy_kJ_per_mol": -25.7, "changing_bonds_ang": ["O–H 1.03", "O–Si 2.34", "O–H 1.54"]}]}, "starts_in_the_search": 8844, "series": ["SiF₃ bound to a glass's dopant through O, in which what changes is the group that leaves", "SiF₃–OSO₂OH with each etchant"], "structures_ang": {"the separate cluster": ["O 1.394 1.017 0.937", "S 0.072 1.256 0.472", "O -0.309 2.484 -0.131", "O -0.877 0.892 1.655", "O -0.289 0.121 -0.589", "Si 0.321 -1.366 -0.879", "F 1.748 -1.266 -1.529", "F 0.421 -2.199 0.450", "F -0.664 -2.067 -1.879", "H -1.816 1.128 1.492"], "the reactants' complex": ["O 0.469 3.397 1.203", "S 0.596 2.102 0.574", "O 1.793 1.365 0.925", "O 0.263 2.085 -0.841", "O -0.584 1.179 1.274", "Si -2.173 1.067 1.057", "F -2.806 0.062 2.097", "F -2.834 2.477 1.390", "F -2.672 0.755 -0.408", "O -0.177 -0.472 -2.106", "O -1.106 -1.456 0.321", "O 1.564 -1.500 0.997", "O 2.159 -1.859 -1.700", "H 0.001 0.439 -1.801", "H -0.623 -0.886 -1.331", "H -1.538 -2.313 0.452", "H -0.186 -1.559 0.672", "H 2.919 -1.335 -1.994", "H 1.875 -1.691 0.080", "H 1.697 -0.536 1.085", "H 1.363 -1.323 -1.948"], "held point 1": ["O 0.569 -0.704 3.456", "S 0.847 -0.754 2.038", "O 0.893 -2.079 1.458", "O 1.905 0.138 1.599", "O -0.519 -0.125 1.324", "Si -1.401 1.179 1.639", "F -0.570 2.522 1.590", "F -2.057 1.116 3.079", "F -2.584 1.262 0.600", "O -0.260 1.613 -1.501", "O -1.545 -0.766 -1.968", "O 2.140 0.310 -1.259", "O 0.809 -2.145 -1.446", "H 0.653 1.231 -1.454", "H 2.223 0.329 -0.286", "H -1.172 0.136 -1.801", "H -2.208 -0.897 -1.274", "H -0.244 2.222 -2.254", "H 1.767 -0.586 -1.436", "H 0.822 -2.266 -0.477", "H -0.070 -1.735 -1.628"], "intermediate 1": ["O 1.593 2.387 1.865", "S 1.042 1.089 1.530", "O -0.189 0.765 2.250", "O 2.026 0.011 1.564", "O 0.627 1.127 -0.020", "Si -0.646 1.829 -0.852", "F -0.268 2.841 -2.065", "F -2.151 1.295 -0.569", "F -0.854 3.098 0.195", "O 2.015 -2.011 -0.340", "O -1.646 -1.457 1.383", "O -0.563 -1.763 -1.078", "O -0.535 0.475 -2.073", "H 2.056 -1.321 0.360", "H 2.233 -2.841 0.111", "H -2.582 -1.205 1.378", "H -1.172 -0.671 1.738", "H -1.028 -1.682 -0.201", "H 0.388 -1.939 -0.837", "H -0.557 -0.549 -1.646", "H 0.214 0.520 -2.691"], "saddle 1": ["O 1.389 -1.848 0.132", "S 0.297 -1.906 1.108", "O -1.020 -1.724 0.502", "O 0.373 -3.064 1.978", "O 0.515 -0.679 2.097", "Si 0.798 0.979 2.010", "F 1.282 1.007 3.613", "F -0.508 1.881 2.431", "F 2.324 1.393 1.576", "O 0.362 1.238 0.332", "O -0.710 0.272 -3.071", "O -2.045 0.527 -0.667", "O 1.446 0.230 -1.571", "H -2.957 0.754 -0.433", "H -0.596 1.191 0.092", "H -0.946 -0.565 -3.500", "H -1.336 0.362 -2.313", "H 0.973 0.786 -0.652", "H -1.855 -0.343 -0.247", "H 0.688 0.184 -2.238", "H 1.525 -0.676 -1.179"], "intermediate 2": ["O -2.182 -1.408 0.120", "S -2.015 0.009 -0.237", "O -2.990 0.465 -1.219", "O -1.985 0.867 0.960", "O -0.597 0.067 -0.869", "Si 0.241 1.201 -1.947", "F -0.470 0.520 -3.246", "F -0.531 2.476 -1.288", "F 1.110 2.240 -2.956", "O 0.180 -2.670 0.663", "O 1.726 -0.657 0.972", "O 0.329 0.955 2.367", "O 1.657 0.579 -1.309", "H 2.475 0.954 -1.669", "H 0.076 -3.197 1.471", "H 1.137 -1.497 0.866", "H 1.198 -0.016 1.588", "H 0.158 0.647 3.271", "H -0.550 0.934 1.906", "H 1.745 -0.202 0.065", "H -0.710 -2.269 0.490"], "saddle 2": ["O 2.396 -0.092 -0.103", "S 1.343 -0.008 0.923", "O 1.763 -0.655 2.186", "O 0.931 1.391 1.153", "O 0.133 -0.792 0.411", "Si -1.568 -1.703 1.635", "F -2.856 -2.377 2.368", "F -2.166 -0.229 1.443", "F -1.628 -2.562 0.284", "O -0.766 0.203 -1.790", "O -0.953 2.445 -0.570", "O -0.455 -1.986 2.759", "O 1.614 0.212 -2.746", "H -0.595 3.217 -1.035", "H -0.486 -0.293 -0.939", "H -0.265 2.193 0.095", "H -0.931 1.157 -1.441", "H 1.912 1.063 -3.104", "H 0.445 -1.577 2.645", "H 2.023 0.145 -1.849", "H 0.111 0.247 -2.324"], "the products' complex": ["O -1.861 0.513 -1.051", "S -1.882 1.727 -0.211", "O -2.974 2.624 -0.534", "O -1.787 1.404 1.214", "O -0.583 2.550 -0.591", "Si 2.223 -0.204 -0.348", "F 3.614 -0.134 0.516", "F 3.133 -0.482 -1.764", "F 1.328 0.064 1.048", "O -1.660 -1.154 2.267", "O -1.082 -1.789 -0.132", "O 1.592 1.209 -1.000", "O 1.453 -1.694 -0.525", "H -0.067 -1.805 -0.265", "H -0.926 -1.226 2.898", "H -1.715 -0.197 2.035", "H -1.265 -1.670 0.877", "H 1.891 1.410 -1.900", "H 1.721 -2.200 -1.308", "H -1.400 -0.916 -0.540", "H 0.248 1.971 -0.684"], "saddle 3": ["O 2.331 -0.655 -0.366", "S 2.209 0.676 -0.971", "O 1.925 0.600 -2.410", "O 3.329 1.548 -0.656", "O 0.918 1.345 -0.385", "Si -0.095 1.259 1.025", "F 1.218 1.076 1.990", "F -1.078 0.818 2.282", "F -0.450 2.838 1.030", "O -0.810 0.209 -2.516", "O -2.327 -1.653 0.718", "O 0.358 -1.637 1.214", "O -1.304 0.545 -0.033", "H -1.096 0.407 -1.038", "H 0.168 0.299 -2.626", "H -1.420 -1.921 0.993", "H -2.859 -1.654 1.530", "H 1.113 -1.436 0.616", "H 0.744 -1.708 2.099", "H -1.851 -0.260 0.304", "H -1.021 -0.695 -2.798"], "saddle 4": ["O -2.286 -1.528 -0.014", "S -2.128 -0.071 -0.162", "O -3.116 0.501 -1.065", "O -2.069 0.600 1.142", "O -0.711 0.072 -0.807", "Si 0.269 1.423 -1.357", "F -0.055 1.253 -2.945", "F -0.873 2.494 -0.849", "F 1.335 2.713 -1.516", "O -0.237 -2.650 1.291", "O 1.844 -1.683 0.333", "O 0.495 1.642 1.527", "O 1.594 0.410 -1.024", "H 2.457 0.840 -1.121", "H -0.320 -2.408 2.228", "H 2.229 -2.357 -0.254", "H 0.936 -2.073 0.735", "H 0.419 2.586 1.729", "H -0.432 1.318 1.525", "H 1.684 -0.817 -0.234", "H -1.035 -2.261 0.838"]}, "run_times": ["search by a learned potential (OrbMol-v2) plus a model of solvation, 3 runs (11 to 21 atoms): 147 to 1,559 s each on 16 vCPUs (AMD EPYC).", "convergence of saddles, with the descents to their ends, by B3LYP-D4 in C-PCM water, in PySCF, 8 runs (21 atoms): 243 to 2,042 s each on 8 vCPUs (AMD EPYC, Intel Xeon).", "relaxation of the lowest candidates by B3LYP-D4 in C-PCM water, in PySCF, 5 runs (21 atoms): 228 to 532 s each on 8 vCPUs (AMD EPYC, Intel Xeon).", "vibrations by B3LYP-D4 in C-PCM water, in PySCF, 9 runs (21 atoms): 473 to 702 s each on 16 vCPUs (AMD EPYC, Intel Xeon).", "def2-TZVPD single points in PySCF, in four functionals in SMD water, and in ωB97M-V also in C-PCM and a vacuum, 18 runs (3 to 21 atoms): 18 to 1,228 s each on 4 vCPUs (AMD EPYC, Intel Xeon).", "search by a learned potential (OrbMol-v2) plus a model of solvation, 4 runs (3 to 10 atoms): 10 to 242 s each on 4 vCPUs (AMD EPYC).", "relaxation of the lowest candidates by B3LYP-D4 in C-PCM water, in PySCF, 5 runs (3 to 11 atoms): 16 to 310 s each on 4 vCPUs (AMD EPYC, Intel Xeon).", "vibrations by B3LYP-D4 in C-PCM water, in PySCF, 5 runs (3 to 11 atoms): 7 to 216 s each on 4 vCPUs (AMD EPYC)."]}